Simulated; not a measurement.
{"formula": "ScPd12In3", "space_group": "P4/mmm", "property": "plasma frequency and Fermi velocity", "method": {"name": "r²SCAN", "program": "The DFT code and BoltzTraP2 26.3.1", "known_error": "In our tests on 28 metals, its plasma frequencies missed the measured ones by 13% in the median and were mostly too high, most of all in the magnets Fe and FeSn, at 1.7 and 2.6 times the measured."}, "notes": ["BoltzTraP2 interpolated the bands from 1309 irreducible k-points. The sums over the Fermi surface are at 300 K, without spin–orbit coupling. The plasma frequency is Drude's, unscreened. All electrons are taken to have one mean free path λ, which isn't calculated. Correlations that make electrons heavier are left out."], "values": {"plasma_frequency_eV": 3.97, "rms_fermi_velocity_1e5_m_per_s": 3.71, "resistivity_times_mean_free_path_1e-16_ohm_m2": 13.5, "lowest_plasma_frequency_eV": 2.97, "highest_plasma_frequency_eV": 4.38, "resistivity_times_mean_free_path_along_best_axis_1e-16_ohm_m2": 11.7, "resistivity_times_mean_free_path_along_worst_axis_1e-16_ohm_m2": 19.3}, "structure": {"cell": {"a": 3.99, "c": 15.996}, "sites": [["Sc", "1a", 0, 0, 0], ["Pd", "1c", 0.5, 0.5, 0], ["Pd", "1d", 0.5, 0.5, 0.5], ["Pd", "2h", 0.5, 0.5, 0.2479], ["Pd", "4i", 0, 0.5, 0.1233], ["Pd", "4i", 0, 0.5, 0.3744], ["In", "1b", 0, 0, 0.5], ["In", "2g", 0, 0, 0.2501]], "relaxed_in": "r²SCAN", "starting_structure": "a calculated one from the Alexandria database"}, "ground_state": {"method": "r²SCAN", "program": "dft", "energy_above_hull_meV_per_atom": 17, "magnetic_order": "none"}, "notes_on_the_results": {"notes": ["The plasma frequency is 4.38 eV in the ab plane and 2.97 along c, with a root mean square of 3.97. On their own k-mesh, these sums have 0.70 states per eV and atom at the Fermi level.", "The resistivity times λ is 11.7 × 10⁻¹⁶ Ω m² in the ab plane and 19.3 along c, with a harmonic mean of 13.5."]}, "run_times": {"this_property": ["r²SCAN single point with band energies, 11 runs (16 atoms, 196 k-points): from 15 s (bands at 98 k-points) to 74 s (bands at 320 k-points) on 16 vCPUs, summing to 7.3 min.", "BoltzTraP2, band interpolation and Boltzmann transport, 5 runs (16 atoms, 13 bands): from 4 s (40 irreducible k-points) to 17 s (1,309 irreducible k-points) on 4 vCPUs (AMD EPYC), summing to 38 s.", "Together these used 2.0 vCPU-hours."]}}